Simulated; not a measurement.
{"material": "amorphous TiO₂", "defect": "interstitial O", "method": "These results are calculated by density functional theory, in the hybrid HSE06 unless a key names another functional. The film is modelled by 6 periodic cells, with no surface, which were chosen from 8 for a low energy and a wide gap. First the learned potential PET-MAD-S 1.6 quenched them from the melt at about 50 K/ps, with springs to keep hot anions from pairing. r²SCAN then aged each by keeping whichever of over 100 local disturbances lowered it, and r²SCAN+rVV10 relaxed it to zero stress. Plain r²SCAN then relaxed its atoms once more. Each site is a random hollow of a cell. The film only relaxes about the defect, and isn't melted or annealed with it. The search can move the defect by a bond or more, and to another place at each charge. Our plane-wave PAW DFT code relaxed each charge at fixed volume and spin, first in r²SCAN (500 eV) from distorted starts and from the neighbouring charges' structures, and then in HSE06 (450 eV) from the best of those, at Γ. Spin–orbit coupling and zero-point motion are left out. Charged cells have Kumagai and Oba's correction, and vertical levels that of Gake et al., both in our own code, with the film's dielectric constants from perturbation theory in r²SCAN, at Γ in one to three of its cells.", "known_error": "In our tests, mostly on vacancies, H and main-group guests in oxides and nitrides, a site's thermodynamic level in HSE06 moved by 0.05 eV in VASP at the same structures (root mean square), by 0.2 in a cell four times as large, and by 0.2 with 60% more starts, which moved a mean of six sites by 0.1. Most hardly moved, and a few by 1 eV or more. Those starts moved HSE06's vertical levels by 0.4 eV, and formation energies in both HSE06 and r²SCAN by 0.2, apart from two sites in Si₃N₄. Where we compared them, HSE06's gaps of such cells lay from about 1.5 eV under measured ones (SiO₂ and AlN) to about 1 over (Nb₂O₅), so whether a level near an edge is in a real film's gap isn't settled.", "check_against_measurements": "In HSE06, eleven vertical levels in amorphous oxides were 0.9 eV from measured absorption, photoemission and detrapping energies (root mean square), which misses our bar of 0.6, though an absorption also has the attraction that these leave out. The error in a change was 1.2 eV, against 2.1 for predicting none. HSE06's thermodynamic levels in two silicate glasses failed against redox potentials in melts: under 80% of pairs were in order, and changes were worse than predicting none. A melt compensates each charge and these cells don't, and the errors follow the defect's charge, by about 1 eV for each unit.", "definitions": "A level is the Fermi level at which two relaxed charges are equal in energy, whatever barrier lies between them. A vertical level keeps the atoms of its first charge, and has no attraction between electron and hole. Each method's edges are its own highest filled and lowest empty levels of the same cell with nothing added. They can be tail states, and they and the film's own traps can lie on the miscoordinated atoms that a fast quench leaves. U is the level at which a charge gains an electron less that at which it loses one. It is given only at sites where every carrier is on or beside the defect, so its mean needn't be the difference of the mean levels. A carrier counts as spread if under about half of it lies in a sphere of 15 atoms' volume. So small a cell can't hold a shallow, hydrogen-like state. A state with no unpaired electron is spin-restricted. Each method has its own state of each charge, which is the lowest that it found, except that one with a spread carrier has to be 0.7 eV lower to count, and one with a carrier trapped elsewhere 0.5 eV. Charges that weren't tried can be lower, as the film itself can trap further carriers. A bond is any contact within 0.45 Å of the covalent radii's sum that no third atom bridges at over 80°. Formation energies have the Fermi level at the method's own valence edge, and exchange atoms with O₂ molecules. They leave out what the glass itself gained, where undoing the defect shows a gain.", "charges_tried": ["+1", "0", "−1", "−2"], "sites": 6, "levels": [{"charges": "+1/0", "above_valence_edge_in_hse06_ev": {"mean": 1.77, "standard_deviation": 0.26, "sites": 6}, "below_conduction_edge_in_hse06_ev": {"mean": 2.47, "standard_deviation": 0.24, "sites": 6}, "above_valence_edge_by_site_in_hse06_ev": [1.67, 2.01, 1.77, 2.06, 1.77, 1.34], "above_valence_edge_in_r2scan_ev": {"mean": 0.93, "standard_deviation": 0.23, "sites": 6}}, {"charges": "0/−1", "above_valence_edge_in_hse06_ev": {"mean": 2.74, "standard_deviation": 0.24, "sites": 6}, "below_conduction_edge_in_hse06_ev": {"mean": 1.5, "standard_deviation": 0.24, "sites": 6}, "above_valence_edge_by_site_in_hse06_ev": [3.06, 2.79, 2.62, 2.62, 2.41, 2.96], "above_valence_edge_in_r2scan_ev": {"mean": 1.77, "standard_deviation": 0.19, "sites": 6}}, {"charges": "−1/−2", "above_valence_edge_in_hse06_ev": {"mean": 1.69, "standard_deviation": 0.93, "sites": 6}, "below_conduction_edge_in_hse06_ev": {"mean": 2.55, "standard_deviation": 0.93, "sites": 6}, "above_valence_edge_by_site_in_hse06_ev": [1.58, 1.66, 1.27, 3.51, 1.16, 0.95], "above_valence_edge_where_all_carriers_are_on_or_beside_the_defect_in_hse06_ev": {"mean": 1.32, "standard_deviation": 0.29, "sites": 5}, "above_valence_edge_in_r2scan_ev": {"mean": 1.03, "standard_deviation": 0.98, "sites": 6}, "notes_on_hse06": ["At 1 of the 6 sites a carrier lies mainly on the film's atoms beyond the defect's first neighbours at charge −2, in a trap that the film has anyway or that the defect made, or the defect has moved."]}, {"charges": "0/−2", "above_valence_edge_in_hse06_ev": {"mean": 2.22, "standard_deviation": 0.46, "sites": 6}, "below_conduction_edge_in_hse06_ev": {"mean": 2.03, "standard_deviation": 0.45, "sites": 6}, "above_valence_edge_by_site_in_hse06_ev": [2.32, 2.22, 1.94, 3.06, 1.79, 1.96], "above_valence_edge_where_all_carriers_are_on_or_beside_the_defect_in_hse06_ev": {"mean": 2.05, "standard_deviation": 0.22, "sites": 5}, "above_valence_edge_in_r2scan_ev": {"mean": 1.4, "standard_deviation": 0.48, "sites": 6}, "notes_on_hse06": ["At 1 of the 6 sites a carrier lies mainly on the film's atoms beyond the defect's first neighbours at charge −2, in a trap that the film has anyway or that the defect made, or the defect has moved."]}], "vertical_levels": [{"from_charge": "+1", "to_charge": "0", "above_valence_edge_in_hse06_ev": {"mean": 3.37, "standard_deviation": 0.39, "sites": 6}, "below_conduction_edge_in_hse06_ev": {"mean": 0.88, "standard_deviation": 0.36, "sites": 6}, "above_valence_edge_by_site_in_hse06_ev": [3.94, 3.39, 3.32, 3.6, 3.17, 2.79]}, {"from_charge": "0", "to_charge": "+1", "above_valence_edge_in_hse06_ev": {"mean": 0.2, "standard_deviation": 0.26, "sites": 5}, "below_conduction_edge_in_hse06_ev": {"mean": 4.04, "standard_deviation": 0.26, "sites": 5}, "above_valence_edge_by_site_in_hse06_ev": [0.03, 0.59, -0.03, null, 0.36, 0.07], "notes_on_hse06": ["At 1 of the 6 sites it lies within the valence band.", "At 1 of the 6 sites there is no value, as a carrier lay away from the defect, the orbital nearest the gap wasn't the defect's, the changed state wasn't found on it, or a calculation failed. The mean leaves such sites out."]}, {"from_charge": "−1", "to_charge": "0", "above_valence_edge_in_hse06_ev": {"mean": 0.01, "sites": 1}, "below_conduction_edge_in_hse06_ev": {"mean": 4.26, "sites": 1}, "above_valence_edge_by_site_in_hse06_ev": [null, 0.01, null, null, null, null], "notes_on_hse06": ["At 5 of the 6 sites there is no value, as a carrier lay away from the defect, the orbital nearest the gap wasn't the defect's, the changed state wasn't found on it, or a calculation failed. The mean leaves such sites out."]}, {"from_charge": "−1", "to_charge": "−2", "above_valence_edge_in_hse06_ev": {"mean": 3.21, "standard_deviation": 0.52, "sites": 6}, "below_conduction_edge_in_hse06_ev": {"mean": 1.04, "standard_deviation": 0.51, "sites": 6}, "above_valence_edge_by_site_in_hse06_ev": [3.81, 3.66, 2.68, 3.54, 2.65, 2.9]}, {"from_charge": "−2", "to_charge": "−1", "above_valence_edge_in_hse06_ev": {"mean": 0.14, "standard_deviation": 0.02, "sites": 2}, "below_conduction_edge_in_hse06_ev": {"mean": 4.13, "standard_deviation": 0.02, "sites": 2}, "above_valence_edge_by_site_in_hse06_ev": [null, 0.13, 0.16, null, null, null], "notes_on_hse06": ["At 4 of the 6 sites there is no value, as a carrier lay away from the defect, the orbital nearest the gap wasn't the defect's, the changed state wasn't found on it, or a calculation failed. The mean leaves such sites out."]}], "u_by_charge_in_hse06_ev": {"0": {"mean": 0.97, "standard_deviation": 0.43, "sites": 6}, "−1": {"mean": -1.44, "standard_deviation": 0.34, "sites": 5}}, "states_in_hse06": [{"charge": "+1", "sites_by_where_its_carriers_lie": {"on or beside the defect": 6}, "sites_where_it_is_the_lowest_of_the_charges_tried_somewhere_in_the_gap": 6, "sites_by_unpaired_electrons": {"1": 6}, "sites_by_element_with_most_spin": {"O": 6}, "sites_with_a_new_bond_between_anions": {"O–O": 6}, "formation_energy_in_hse06_ev": {"mean": -0.63, "standard_deviation": 0.3, "sites": 6}, "formation_energy_in_r2scan_ev": {"mean": 0.02, "standard_deviation": 0.33, "sites": 6}}, {"charge": "0", "sites_by_where_its_carriers_lie": {"on or beside the defect": 6}, "sites_where_it_is_the_lowest_of_the_charges_tried_somewhere_in_the_gap": 6, "sites_by_unpaired_electrons": {"0": 6}, "sites_with_a_new_bond_between_anions": {"O–O": 6}, "formation_energy_in_hse06_ev": {"mean": 1.14, "standard_deviation": 0.19, "sites": 6}, "formation_energy_in_r2scan_ev": {"mean": 0.96, "standard_deviation": 0.19, "sites": 6}}, {"charge": "−1", "sites_by_where_its_carriers_lie": {"on or beside the defect": 6}, "sites_where_it_is_the_lowest_of_the_charges_tried_somewhere_in_the_gap": 1, "sites_by_unpaired_electrons": {"1": 6}, "sites_by_element_with_most_spin": {"O": 6}, "formation_energy_in_hse06_ev": {"mean": 3.88, "standard_deviation": 0.36, "sites": 6}, "formation_energy_in_r2scan_ev": {"mean": 2.72, "standard_deviation": 0.24, "sites": 6}}, {"charge": "−2", "sites_by_where_its_carriers_lie": {"on or beside the defect": 5, "some trapped elsewhere in the film": 1}, "sites_where_it_is_the_lowest_of_the_charges_tried_somewhere_in_the_gap": 6, "sites_by_unpaired_electrons": {"0": 5, "2": 1}, "sites_by_element_with_most_spin": {"Ti": 1}, "formation_energy_in_hse06_ev": {"mean": 5.57, "standard_deviation": 1.04, "sites": 6}, "formation_energy_in_r2scan_ev": {"mean": 3.75, "standard_deviation": 1.01, "sites": 6}}], "film": {"cells": 6, "atoms_in_a_cell": {"O": 72, "Ti": 36}, "atoms_of_all_its_cells_by_number_of_bonds_in_r2scan": {"O": {"2": 92, "3": 292, "4": 48}, "Ti": {"4": 3, "5": 57, "6": 137, "7": 19}}, "density_in_r2scan_rvv10_g_per_cm3": 3.85, "static_dielectric_constant_in_r2scan": 33.0, "electronic_dielectric_constant_in_r2scan": 5.6, "gap_in_hse06_ev": 4.24, "gap_in_r2scan_ev": 2.98, "cells_found_to_trap_one_hole_stably_with_nothing_added_in_hse06": "6 of 6", "level_of_that_hole_above_valence_edge_in_hse06_ev": {"mean": 1.12, "standard_deviation": 0.08, "sites": 6}, "cells_found_to_trap_one_electron_stably_with_nothing_added_in_hse06": "6 of 6", "level_of_that_electron_above_valence_edge_in_hse06_ev": {"mean": 3.54, "standard_deviation": 0.08, "sites": 6}}, "run_times": ["a batch of r²SCAN relaxations in our DFT code, 179 runs (108 to 109 atoms): 12 to 720 s each on 16 vCPUs (AMD EPYC, Intel Xeon).", "a batch of HSE06 relaxations in our DFT code, 51 runs (2 to 109 atoms): 22 to 536 s each on 16 vCPUs (AMD EPYC).", "a batch of HSE06 single points in our DFT code, 6 runs (109 atoms): 152 to 362 s each on 16 vCPUs (AMD EPYC)."]}